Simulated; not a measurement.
{"formula": "HfFeRuSi", "space_group": "F-43m", "property": "band gap under pressure", "method": {"name": "r²SCAN, from cells of slightly less and more volume with the shape and atoms relaxed, at 0 K", "program": "dft", "known_error": "In our tests of r²SCAN on nine mostly stiff crystals without moments, the gap's dE/d ln V was on average 1.0 eV from the measured one and its dE/dP 7 meV per GPa, though a soft crystal's error per GPa can be many times that."}, "notes": ["The slopes leave out spin–orbit coupling, which can change them.", "The remaining notes are on the crystal's structure and ground state.", "r²SCAN puts the magnetic metals Cr, Fe and Co too low in energy beside many of their compounds, so one that has been made can seem unstable, most of all where that element is among its competing phases.", "In an intermetallic compound, boride, carbide or silicide of a transition metal, the gap in r²SCAN can be too wide as well as too narrow."], "values": {"gap_slope_with_pressure_meV_per_GPa": 5.3, "gap_slope_with_log_volume_eV": -1.24, "least_direct_gap_slope_with_log_volume_eV": -1.32, "hydrostatic_bulk_modulus_GPa": 235}, "structure": {"cell": {"a": 6.019}, "sites": [["Hf", "4a", 0, 0, 0], ["Fe", "4c", 0.25, 0.25, 0.25], ["Ru", "4d", 0.75, 0.75, 0.75], ["Si", "4b", 0.5, 0.5, 0.5]], "relaxed_in": "r²SCAN", "starting_structure": "a calculated one from the Open Quantum Materials Database"}, "ground_state": {"method": "r²SCAN", "program": "dft", "energy_above_hull_meV_per_atom": 198, "band_gap_eV": 0.57, "band_gap_with_spin_orbit_eV": 0.56, "magnetic_order": "none"}, "notes_on_the_results": {"notes": ["With 2% less and more volume (steps of 0.02 in ln V), and the shape and atoms relaxed, the pressure changes by +4.90 and −4.49 GPa, which is a bulk modulus of 235 GPa.", "The r²SCAN gap changes by +25 meV when squeezed and by −25 meV when stretched, so dE/d ln V is −1.24 eV and dE/dP is 5.3 meV per GPa.", "The least direct gap changes by +27 meV when squeezed and by −26 meV when stretched, so its dE/d ln V is −1.32 eV and its dE/dP is 5.6 meV per GPa."]}, "run_times": {"this_property": ["r²SCAN relaxation in a fixed cell, 3 runs (4 atoms, 9×9×9 k-mesh, 1 step): 10 to 11 s each on 4 vCPUs (Intel Xeon), summing to 32 s.", "r²SCAN single point with band energies, 3 runs (4 atoms, 432 k-points, bands at 33 k-points): 7 to 8 s each on 4 vCPUs (Intel Xeon), summing to 23 s.", "Together these used 3.7 vCPU-minutes."]}}